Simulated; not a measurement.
{"formula": "Y2Be2GeO7", "space_group": "P-42_1m", "property": "refractive index and optical absorption", "method": {"name": "r²SCAN by independent particles, moved to HSE06's gap, without excitons, local fields, phonons or spin–orbit coupling", "program": "dft", "known_error": "In our tests on 54 crystals with direct gaps over 1.2 eV, it missed the refractive index measured below the gap by 3% on average, while Abbe numbers were about a quarter too high, and absorption near the edge was often only half the measured."}, "notes": ["The onsets share the error of HSE06's gap. In our tests on 19 crystals other than halides to which it gave over 6 eV, HSE06 missed the measured gap, mostly an edge of absorption, by 0.65 eV on average, and was usually too narrow.", "The remaining notes are on the crystal's structure and ground state.", "The gap in r²SCAN is typically 20 to 30% too narrow, by our tests."], "structure": {"cell": {"a": 7.393, "c": 4.785}, "sites": [["Y", "4e", 0.1585, 0.6585, 0.4949], ["Be", "4e", 0.3648, 0.8648, 0.0479], ["Ge", "2a", 0, 0, 0], ["O", "2c", 0, 0.5, 0.8138], ["O", "4e", 0.3577, 0.8577, 0.7182], ["O", "8f", 0.0814, 0.1711, 0.7842]], "relaxed_in": "r²SCAN", "starting_structure": "a measured one from the Crystallography Open Database"}, "values": {"refractive_index_at_long_wavelengths": 1.83, "electronic_permittivity": 3.34, "refractive_index_at_589_nm": 1.85, "refractive_index_at_589_nm_by_polarisation": {"across c": 1.86, "along c": 1.83}, "birefringence_at_long_wavelengths": 0.029, "birefringence_at_589_nm": 0.031, "abbe_number": 57, "onset_of_direct_absorption_at_1_per_μm_eV": 6.46, "onset_above_band_gap_eV": 0.01, "onset_of_direct_absorption_at_10_per_μm_eV": 7.19, "direct_absorption_at_589_nm_per_μm": 0, "efficiency_of_an_ideal_solar_cell_0.5_μm_thick_by_direct_absorption_percent": 0.0}, "ground_state": {"method": "r²SCAN", "program": "dft", "energy_above_hull_meV_per_atom": 0, "magnetic_order": "none"}, "notes_on_the_results": {"notes": ["Every transition is moved up by 1.06 eV, which makes the least direct gap 6.44 eV, as in HSE06. That is also its band gap.", "The transition across r²SCAN's least direct gap, at Γ, is allowed: its Kane energy 2|p|²/m is 4.84 eV, as a mean over polarisations (7.3 across c and 0.00 along c). That is summed over the 2 transitions within about 0.03 eV of the lowest.", "Some polarisation reaches 1 per μm at 6.45 eV, and at 6.68 eV all of them do, a spread of 0.23 eV. By axis, it is first reached at 6.45 eV across c and 6.68 eV along c.", "Up to 13 eV, the mean ε₂, smoothed, has peaks of 3.0 at 8.0 eV and 5.6 at 9.8 eV."]}, "run_times": {"this_property": ["HSE06 single point with band energies (24 atoms, 36 k-points, bands at 5 k-points): 40 s on 16 vCPUs (AMD EPYC).", "r²SCAN single point with independent-particle optics, 2 runs (24 atoms, 72 k-points): 27 s (1 k-point for the optics, 61 empty bands) and 4.6 min (82 empty bands) on 4 vCPUs (AMD EPYC).", "Together these used 31 vCPU-minutes."]}}